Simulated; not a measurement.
{"formula": "AuIrSe4", "space_group": "P2/m", "property": "Bader charges", "method": {"name": "r²SCAN, with Bader's analysis of the density", "program": "our DFT code", "known_error": "In our tests on over 100 crystals, our DFT code's and VASP's mean charges of an element differed by 0.01 e in the median, and by about 0.3 e at most, in perchlorates, where our DFT code's match a calculation with all the electrons."}, "notes": ["Sites are numbered by element in the order of the structure's list, and are given only where an element's atoms differ by 0.05 e or more.", "A Bader charge is not an oxidation state: in a salt it's usually smaller, and in an alloy it also counts how the atoms share the space.", "Our own script averages the atoms' charges, and gives any maximum of the density on a bond between two like atoms of a non-metal or metalloid to those atoms.", "The values leave out spin–orbit coupling."], "caution": "The crystal's structure or ground state is in some doubt; see the notes after the results.", "structure": {"cell": {"a": 4.908, "b": 3.737, "c": 7.24, "beta": 91.61}, "sites": [["Au", "1a", 0, 0, 0], ["Ir", "1f", 0, 0.5, 0.5], ["Se", "2m", 0.2975, 0, 0.3967], ["Se", "2n", 0.208, 0.5, 0.8182]], "relaxed_in": "r²SCAN", "starting_structure": "a calculated one from the Alexandria database"}, "values": {"mean_charges_e": {"Au": 0.15, "Ir": 0.26, "Se": -0.1}, "charges_of_unlike_sites_e": {"Se1": -0.07, "Se2": -0.13}, "mean_basin_volumes_Å3": {"Au": 22.6, "Ir": 17.6, "Se": 23.1}}, "ground_state": {"method": "r²SCAN", "program": "our DFT code", "energy_above_hull_meV_per_atom": 0, "magnetic_order": "none"}, "notes_on_the_results": {"notes": ["The remaining notes are on the crystal's structure and ground state.", "In r²SCAN, a gap as narrow as this crystal's is often half the real one, or less."]}, "run_times": {"this_property": ["Our DFT code, r²SCAN single point with Bader charges (6 atoms, 288 k-points): 16 s on 4 vCPUs (AMD EPYC)."]}}